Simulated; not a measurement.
{"material": "amorphous Sn₆₅Zn₂₅Ga₁₀ oxide", "nominal_atomic_percent": {"Ga": 3.7, "O": 62.96, "Sn": 24.07, "Zn": 9.26}, "how_its_cells_were_made": "The learned potential PET-MAD-S 1.6 cooled 6 melts of about 100 atoms (starting temperature 3300 to 3600 K) at 72 to 79 K/ps, with its pressure corrected to DFT's, to 45% of their starting temperature, and then to 300 K in a few ps. VASP, in r²SCAN+rVV10 without spin, then relaxed each glass's atoms and volume at 0 K. Springs kept the hot anions from pairing. So fast a quench leaves more disorder than a real glass has, and the composition may really crystallise or unmix.", "cell": "Number 1 of 6. One cell's values scatter about the glass's.", "atoms_in_the_cell": {"Ga": 4, "O": 63, "Sn": 24, "Zn": 9}, "structure": {"method": "A learned potential's quench, last relaxed in r²SCAN+rVV10 by our DFT code.", "cubic_cell_side_angstrom": 10.744, "positions_angstrom": {"Ga": [[1.16, 4.89, 8.17], [2.0, 10.72, 9.19], [3.17, 6.81, 6.39], [0.45, 4.25, 3.03]], "O": [[9.18, 9.33, 3.68], [7.79, 6.84, 2.17], [10.17, 8.15, 1.26], [0.48, 3.7, 9.66], [2.18, 3.25, 5.85], [7.79, 6.05, 7.19], [4.32, 7.42, 10.36], [2.38, 0.09, 4.5], [7.39, 4.05, 5.57], [2.03, 5.05, 3.35], [9.89, 0.78, 10.65], [1.96, 1.3, 10.42], [2.52, 0.99, 7.61], [3.35, 2.7, 3.11], [9.24, 5.84, 10.48], [8.43, 9.15, 10.3], [2.73, 9.15, 8.25], [0.41, 0.1, 2.37], [3.68, 6.15, 4.73], [3.4, 4.57, 0.6], [4.83, 10.04, 7.1], [0.85, 9.56, 6.2], [5.48, 2.05, 7.96], [4.05, 8.04, 2.65], [5.54, 4.71, 8.94], [5.42, 10.28, 4.18], [6.81, 9.94, 1.88], [1.73, 9.53, 10.71], [6.53, 4.17, 0.68], [9.15, 3.09, 0.66], [10.37, 5.66, 2.1], [8.15, 4.44, 3.12], [6.65, 8.52, 8.27], [4.48, 1.52, 5.59], [7.23, 1.43, 5.04], [9.36, 8.68, 7.12], [0.21, 10.31, 8.66], [7.39, 9.79, 5.67], [7.94, 0.56, 7.73], [5.46, 4.37, 3.5], [4.64, 2.27, 0.11], [0.85, 2.97, 1.78], [1.79, 5.89, 9.67], [8.05, 3.49, 8.91], [4.29, 6.76, 7.83], [10.29, 1.9, 7.58], [4.72, 9.88, 10.31], [6.96, 1.1, 10.32], [10.21, 0.79, 5.21], [6.31, 7.23, 5.11], [3.29, 8.41, 5.46], [3.83, 10.68, 1.83], [5.79, 1.75, 2.63], [10.39, 3.81, 4.63], [2.85, 3.88, 8.61], [4.52, 4.25, 6.28], [9.08, 6.7, 4.87], [0.79, 8.01, 3.8], [0.0, 7.76, 9.41], [8.44, 1.47, 2.89], [1.5, 6.35, 6.95], [2.03, 7.2, 1.33], [10.16, 4.79, 7.47]], "Sn": [[0.4, 6.61, 0.23], [2.85, 10.14, 6.39], [10.38, 9.49, 10.43], [9.64, 7.44, 3.09], [7.05, 2.94, 3.8], [0.44, 10.07, 4.18], [10.06, 1.59, 1.74], [4.03, 0.9, 3.63], [3.66, 2.63, 7.18], [9.67, 2.44, 9.42], [9.79, 10.7, 7.03], [3.55, 4.13, 4.5], [7.6, 7.98, 6.51], [3.37, 8.83, 0.88], [4.69, 8.63, 8.65], [6.21, 0.65, 6.56], [2.16, 3.14, 10.73], [8.32, 4.86, 1.19], [6.24, 2.95, 9.72], [2.46, 7.01, 3.3], [3.86, 5.6, 9.59], [7.47, 10.53, 3.73], [9.14, 4.94, 5.76], [5.54, 0.55, 0.87]], "Zn": [[7.66, 8.41, 1.06], [7.39, 10.23, 9.22], [0.49, 8.0, 7.54], [6.72, 5.93, 3.77], [6.14, 4.93, 7.0], [0.45, 2.41, 5.86], [4.82, 3.59, 1.7], [4.99, 8.45, 4.39], [8.7, 5.42, 8.74]]}}, "density": {"method": "The volume that VASP's r²SCAN+rVV10 gave after the learned potential's quench.", "known_error": "It was 4% from the measured density (root mean square) in 45 oxide glasses and dense films.", "g_per_cm3": 6.32}, "thermal_conductivity": {"method": "Calculated by the harmonic theory of Allen and Feldman, in r²SCAN+rVV10 without spin, by our plane-wave PAW DFT code. That relaxed the cell's atoms again at its volume, to 0.003 eV/Å, and found its force constants by perturbation theory, at 500 eV and Γ. They were interpolated to 4×4×4 wavevectors, with the long-ranged forces of the Born charges. A mode's diffusivity sums its couplings to the others by the heat flux, and we gave that sum's delta function a Gaussian's standard deviation of 1.1 meV, which is four spacings of the lower half of the modes. The modes have Bose–Einstein statistics, and the structure is frozen at every temperature. Anharmonicity, the long free paths of sound waves, any electrons' heat and a film's interfaces are left out.", "known_error": "It usually reads low, and it failed its check on films. For about 55 bulk oxide glasses at room temperature, it gave a median 0.8 of the measured value, and 0.65 to 1.1 for eight in ten. About a quarter of those were measured as diffusivities, which we multiplied by our own heat capacities. For 19 oxide and nitride films the median was 0.8 too, but that range was 0.5 to 1.6, and it predicted the changes between one laboratory's films no better than assuming none. In–Zn and In–Ga–Zn oxides read 0.45 to 0.75, and no oxide of Hf or Zr could be checked. Other temperatures are nearly unchecked, and the cold values can be much lower still, as Si₃N₄'s was at 100 K.", "at_300_k_w_per_m_k": 0.821, "along_x_y_and_z_at_300_k_w_per_m_k": [0.787, 0.842, 0.835], "by_temperature_w_per_m_k": {"100 K": 0.446, "150 K": 0.594, "200 K": 0.697, "250 K": 0.77, "300 K": 0.821, "400 K": 0.884, "500 K": 0.919, "600 K": 0.939}}, "dielectric_response": {"method": "Perturbation theory in r²SCAN+rVV10 by our DFT code, on a shifted 2×2×2 mesh, with the ions' part from the harmonic modes at Γ. One soft mode can dominate that part in a cell.", "known_error": "These weren't themselves checked against measurements. In 356 oxide cells both constants were a median 2% above those of a method in VASP, whose static constant erred by about 25% against measured oxides. That one was 1.6 to 1.8 times too high for five of nine films with much La or Zr, and only 0.4 to 0.6 of the four highest measured constants, those of Nb₂O₅, SrTa₂O₆, LaLuO₃ and a bismuth borate.", "electronic_dielectric_constant": 4.25, "static_dielectric_constant": 16.7, "mean_born_charges_e": {"Ga": 3.02, "O": -2.07, "Sn": 4.09, "Zn": 2.22}}, "run_times": ["r²SCAN+rVV10 relaxation, perturbation theory with a field and Allen–Feldman sums in our DFT code (100 atoms): 717 s on 16 vCPUs (AMD EPYC)."]}